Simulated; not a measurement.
{"formula": "La2CoNi", "space_group": "Amm2", "property": "magnetic moments under pressure", "method": {"name": "r²SCAN, from cells of slightly less and more volume with the shape and atoms relaxed, at 0 K", "program": "dft", "known_error": "In our tests of r²SCAN on three strongly magnetic metals, the net moment's fall with pressure was within 12% of the measured one in two of them, but three times too small in YFe₂, and in 29 crystals whose d ln m/d ln V was 1 or more, another meta-GGA found no magnetic order in half, and typically differed by a factor of two in the rest."}, "notes": ["The remaining notes are on the crystal's structure and ground state.", "r²SCAN puts the magnetic metals Cr, Fe and Co too low in energy beside many of their compounds, so one that has been made can seem unstable, most of all where that element is among its competing phases.", "r²SCAN can give a metal moments that are too large, or that the real one lacks, and can choose the wrong order."], "structure": {"cell": {"a": 3.967, "b": 3.932, "c": 12.358}, "sites": [["La", "2a", 0, 0, 0], ["La", "2b", 0.5, 0, 0.2696], ["Co", "2a", 0, 0, 0.6847], ["Ni", "2b", 0.5, 0, 0.5696]], "relaxed_in": "r²SCAN", "starting_structure": "a calculated one from the Alexandria database"}, "values": {"log_moment_slope_with_log_volume": 1.08, "hydrostatic_bulk_modulus_GPa": 38.9}, "ground_state": {"method": "r²SCAN", "program": "dft", "energy_above_hull_meV_per_atom": 89, "magnetic_order": "antiferromagnetic"}, "notes_on_the_results": {"notes": ["With 2% less and more volume (steps of 0.02 in ln V), and the shape and atoms relaxed, in the same magnetic order, the pressure changes by +0.81 and −0.74 GPa, which is a bulk modulus of 38.9 GPa. Each 1% of volume changes a by 0.19%, b by 0.19% and c by 0.62%.", "The integral of the spin density's size, which is 0.66 μB per atom, changes by −2.23% when squeezed and by +2.07% when stretched, so d ln m/d ln V is 1.08."]}, "run_times": {"this_property": ["r²SCAN relaxation in a fixed cell, 6 runs (8 atoms, 480 k-points, spin-polarised): from 24 s (1 step) to 60 s (3 steps) on 16 vCPUs, summing to 4.3 min."]}}